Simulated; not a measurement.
{"formula": "ZrCu3Ge2", "space_group": "C2/m", "property": "Bader charges", "method": {"name": "r²SCAN, with Bader's analysis of the density", "program": "our DFT code", "known_error": "In our tests on over 100 crystals, our DFT code's and VASP's mean charges of an element differed by 0.01 e in the median, and by about 0.3 e at most, in perchlorates, where our DFT code's match a calculation with all the electrons."}, "notes": ["A Bader charge is not an oxidation state: in a salt it's usually smaller, and in an alloy it also counts how the atoms share the space.", "Our own script averages the atoms' charges, and gives any maximum of the density on a bond between two like atoms of a non-metal or metalloid to those atoms.", "Electrons between the atoms, as in an electride, count as an atom's unless the density has a maximum there."], "structure": {"cell": {"a": 14.483, "b": 3.853, "c": 7.151, "beta": 116.81}, "sites": [["Zr", "4i", 0.142, 0, 0.0614], ["Cu", "4i", 0.0472, 0, 0.3922], ["Cu", "4i", 0.3087, 0, 0.5326], ["Cu", "4i", 0.4009, 0, 0.3129], ["Ge", "4i", 0.2058, 0, 0.7278], ["Ge", "4i", 0.4787, 0, 0.8189]], "relaxed_in": "r²SCAN", "starting_structure": "a calculated one from the Alexandria database"}, "values": {"mean_charges_e": {"Zr": 1.57, "Cu": -0.07, "Ge": -0.68}, "mean_basin_volumes_Å3": {"Zr": 15.2, "Cu": 12.5, "Ge": 18.1}}, "ground_state": {"method": "r²SCAN", "program": "our DFT code", "energy_above_hull_meV_per_atom": 61, "magnetic_order": "none"}, "run_times": {"this_property": ["Our DFT code, r²SCAN single point with Bader charges (12 atoms, 512 k-points): 70 s on 16 vCPUs (Intel Xeon)."]}}